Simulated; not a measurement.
{"formula": "Y2Ga2Al", "space_group": "Immm", "property": "Bader charges", "method": {"name": "r²SCAN, with Bader's analysis of the density", "program": "our DFT code", "known_error": "In our tests on over 100 crystals, our DFT code's and VASP's mean charges of an element differed by 0.01 e in the median, and by about 0.3 e at most, in perchlorates, where our DFT code's match a calculation with all the electrons."}, "notes": ["A Bader charge is not an oxidation state: in a salt it's usually smaller, and in an alloy it also counts how the atoms share the space.", "Our own script averages the atoms' charges, and gives any maximum of the density on a bond between two like atoms of a non-metal or metalloid to those atoms.", "Electrons between the atoms, as in an electride, count as an atom's unless the density has a maximum there."], "caution": "The crystal's structure or ground state is in some doubt; see the notes after the results.", "values": {"mean_charges_e": {"Y": 1.53, "Ga": -1.71, "Al": 0.36}, "mean_basin_volumes_Å3": {"Y": 17.5, "Ga": 27.8, "Al": 18.4}}, "structure": {"cell": {"a": 4.105, "b": 5.863, "c": 9.058}, "sites": [["Y", "4i", 0, 0, 0.29], ["Ga", "4g", 0, 0.2774, 0], ["Al", "2b", 0, 0.5, 0.5]], "relaxed_in": "r²SCAN", "starting_structure": "a calculated one from the Alexandria database"}, "ground_state": {"method": "r²SCAN", "program": "our DFT code", "energy_above_hull_meV_per_atom": 53, "magnetic_order": "ferromagnetic"}, "notes_on_the_results": {"notes": ["The remaining notes are on the crystal's structure and ground state.", "Another structure of this formula, one from Alexandria in space group P4/mbm, lies 50 meV per atom below the crystal.", "DFT often gives a metal weak moments that the real one lacks, so this one's may not be real."]}, "run_times": {"this_property": ["Our DFT code, r²SCAN single point with Bader charges (5 atoms, 864 k-points, spin-polarised): 93 s on 4 vCPUs (Intel Xeon)."]}}